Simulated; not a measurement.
{"material": "amorphous In₆₇Zr₁₇Al₁₆ oxide", "family": "amorphous oxide semiconductors", "design": {"base": "In", "second": "Zr", "second_percent": 17, "third": "Al", "third_percent": 16, "fourth": null, "fourth_percent": 0}, "nominal_atomic_percent": {"Al": 6.19, "In": 25.92, "O": 61.32, "Zr": 6.58}, "method": "One cell of this glass, which learned potentials quenched from the melt and DFT then relaxed. One cell's values scatter about the glass's. Springs kept the hot anions from pairing. So fast a quench leaves more disorder than a real glass has, and the composition may really crystallise or unmix. VASP then calculated the cells in r²SCAN+rVV10 at one k-point, without spin. A cell counts as relaxed if no force is over 0.15 eV/Å. A learned potential proposes how the ions follow a strain or a field, and directions in which it slides are pinned. That can leave one cell's modulus a fifth too high. The moduli are Voigt's averages, an upper bound. Neighbours are counted within 1.32 times the cation's usual distance to its three nearest anions, and their means are over the cations. The mean bond length averages each kind of bond's median. The formation energy is from the elements' crystals and molecules, whose runs had their own cutoff and k-meshes, with no correction. The electrons' responses are plain r²SCAN's. The spectrum is of independent electrons on a finer mesh, with the empty bands raised by HSE06's shift. Tauc's line is fitted where α is 30,000 to 200,000 per cm, and no gap is given where it ends well below the cells' lowest transitions. The index is at 633 nm, from ε∞ in a finite field, with that spectrum's dispersion.", "check_against_measurements": {"summary": "Against measurements on dense films and bulk glasses of oxides and oxynitrides, this method's mean error, and its root-mean-square error in a change, were: density 1% low and 5% (45 cases); Young's modulus 18% low and 21% (29 cases); index 1% high and 3% (34 cases); dielectric constant κ 3% low and 37% (76 cases); Tauc gap 13% low and 23% (31 cases, and 1 with no value). Over amorphous materials of all sorts, they were 1% high and 2% for 50 bond lengths, and 1% high and 13% for 53 coordination numbers. No formation energy or thermal conductivity was compared.", "properties": {"density": {"bar": "met", "least_change_taken_as_resolved": "12%"}, "Young's modulus": {"bar": "missed, with an error in a change of 21% (23% among films), against a bar of 11% and 64% for predicting no change", "least_change_taken_as_resolved": "26%"}, "refractive index": {"bar": "missed, with an error in a change of 4.1% among films, against a bar of 3.5% and 19% for predicting no change", "least_change_taken_as_resolved": "7%"}, "dielectric constant κ": {"bar": "missed, with an error in a change of 37% (45% among films), against a bar of 15% and 90% for predicting no change", "least_change_taken_as_resolved": "57%"}, "mean bond length": {"bar": "missed, with an error in a change of 2.7% among films, against a bar of 2% and 22% for predicting no change", "least_change_taken_as_resolved": "4%"}, "mean coordination number": {"bar": "missed, with an error in a change of 13% (15% among films), against a bar of 10% and 69% for predicting no change", "least_change_taken_as_resolved": "17%"}}}, "atoms_in_the_cell": {"Al": 6, "In": 26, "O": 60, "Zr": 6}, "density_g_per_cm3": 6.128, "youngs_modulus_gpa": 126.617, "mean_coordination": 5.684, "mean_bond_length_angstrom": 2.115, "formation_energy_ev_per_atom": -2.316, "static_dielectric_constant": 14.827, "refractive_index": 2.032, "tauc_gap_ev": 3.17, "bulk_modulus_gpa": 119.315, "shear_modulus_gpa": 47.847, "electronic_dielectric_constant": 3.968, "hse06_gap_between_levels_at_gamma_ev": 2.893, "failures": [], "structure_from_the_learned_potential": {"cubic_cell_side_angstrom": 10.819, "positions_angstrom": {"Al": [[5.187, 7.366, 1.33], [8.31, 6.754, 7.99], [10.564, 5.493, 2.262], [3.39, 4.175, 8.18], [6.93, 2.277, 10.322], [1.497, 3.649, 10.81]], "In": [[6.147, 5.068, 10.236], [9.743, 4.101, 8.911], [1.772, 2.807, 3.092], [4.368, 1.064, 7.687], [4.219, 2.195, 10.786], [7.106, 2.901, 7.357], [6.317, 5.994, 5.619], [6.841, 4.559, 2.617], [9.814, 10.35, 3.402], [1.104, 8.06, 3.802], [1.423, 4.759, 5.662], [10.614, 8.702, 0.591], [9.741, 2.51, 1.449], [6.712, 9.779, 6.647], [4.94, 7.375, 8.6], [1.021, 6.732, 8.504], [3.454, 6.127, 3.329], [2.444, 6.709, 0.422], [4.336, 10.007, 3.354], [1.681, 9.866, 8.668], [8.037, 7.671, 0.4], [1.98, 0.663, 5.279], [10.242, 1.951, 6.398], [7.347, 10.711, 1.498], [7.224, 1.238, 4.397], [1.727, 0.287, 1.186]], "O": [[2.853, 4.251, 4.169], [0.748, 4.097, 1.694], [8.151, 8.085, 6.863], [10.159, 8.542, 4.639], [1.37, 5.336, 10.167], [0.763, 9.495, 2.257], [2.432, 6.941, 5.066], [5.973, 3.353, 0.677], [0.403, 1.328, 2.454], [2.211, 5.296, 7.469], [9.084, 9.129, 9.988], [5.006, 9.587, 5.436], [6.042, 1.265, 6.328], [8.589, 1.184, 2.718], [5.768, 4.085, 6.335], [4.493, 7.939, 2.847], [4.618, 5.289, 8.884], [3.435, 1.537, 4.057], [8.026, 5.377, 6.873], [5.723, 2.249, 8.938], [5.489, 9.564, 8.494], [0.504, 10.665, 10.382], [4.265, 7.849, 10.604], [6.272, 8.856, 0.814], [8.841, 9.315, 1.803], [4.079, 5.817, 1.315], [6.124, 2.857, 3.668], [7.035, 6.849, 9.28], [2.854, 10.576, 6.937], [7.694, 3.823, 9.563], [10.754, 5.362, 4.143], [9.776, 6.2, 8.814], [2.867, 3.284, 9.611], [8.371, 10.51, 7.779], [1.462, 6.598, 2.333], [1.368, 8.133, 10.147], [5.053, 7.234, 6.535], [9.825, 6.76, 1.196], [8.987, 4.26, 2.347], [9.006, 2.221, 8.082], [10.451, 4.222, 6.795], [8.411, 1.373, 10.797], [2.506, 2.352, 1.095], [5.188, 5.185, 3.989], [0.425, 8.436, 7.403], [3.626, 10.33, 1.315], [6.635, 6.217, 1.185], [2.513, 9.567, 4.437], [8.197, 10.356, 5.138], [8.496, 2.776, 5.379], [10.74, 0.208, 5.231], [3.545, 2.887, 6.895], [10.745, 2.905, 10.311], [6.104, 0.063, 3.095], [1.026, 2.627, 5.177], [5.919, 0.764, 0.136], [0.087, 0.279, 7.785], [7.768, 5.783, 4.178], [3.425, 0.376, 9.553], [2.983, 8.125, 8.054]], "Zr": [[4.591, 3.235, 4.907], [3.449, 8.524, 6.102], [4.809, 9.904, 10.437], [9.111, 4.699, 5.156], [9.469, 0.28, 9.295], [9.771, 9.459, 6.448]]}}, "structure_relaxed_by_dft": {"cubic_cell_side_angstrom": 10.804, "positions_angstrom": {"Al": [[5.188, 7.35, 1.329], [8.286, 6.736, 7.987], [10.549, 5.48, 2.252], [3.393, 4.158, 8.173], [6.927, 2.283, 10.312], [1.498, 3.634, 10.79]], "In": [[6.125, 5.051, 10.245], [9.727, 4.11, 8.917], [1.767, 2.807, 3.091], [4.374, 1.06, 7.687], [4.215, 2.175, 10.795], [7.099, 2.916, 7.327], [6.309, 5.998, 5.603], [6.843, 4.555, 2.613], [9.803, 10.337, 3.397], [1.096, 8.038, 3.793], [1.434, 4.761, 5.659], [10.604, 8.685, 0.589], [9.724, 2.504, 1.437], [6.699, 9.773, 6.631], [4.933, 7.36, 8.59], [1.021, 6.722, 8.484], [3.452, 6.117, 3.323], [2.447, 6.684, 0.413], [4.324, 10.005, 3.353], [1.689, 9.866, 8.662], [8.027, 7.652, 0.389], [1.975, 0.664, 5.286], [10.217, 1.948, 6.394], [7.349, 10.685, 1.479], [7.209, 1.232, 4.375], [1.713, 0.289, 1.189]], "O": [[2.855, 4.247, 4.167], [0.754, 4.091, 1.684], [8.131, 8.063, 6.856], [10.13, 8.508, 4.627], [1.361, 5.317, 10.139], [0.767, 9.477, 2.255], [2.422, 6.923, 5.069], [5.957, 3.329, 0.702], [0.394, 1.326, 2.46], [2.222, 5.285, 7.466], [9.062, 9.127, 9.964], [5.0, 9.578, 5.416], [6.023, 1.273, 6.305], [8.578, 1.184, 2.705], [5.732, 4.101, 6.337], [4.478, 7.931, 2.835], [4.604, 5.279, 8.889], [3.428, 1.534, 4.052], [8.002, 5.35, 6.88], [5.732, 2.282, 8.918], [5.478, 9.568, 8.479], [0.494, 10.655, 10.367], [4.263, 7.829, 10.592], [6.266, 8.84, 0.811], [8.831, 9.278, 1.814], [4.09, 5.786, 1.301], [6.126, 2.867, 3.674], [7.015, 6.833, 9.273], [2.858, 10.556, 6.936], [7.713, 3.837, 9.628], [10.743, 5.363, 4.129], [9.759, 6.209, 8.808], [2.872, 3.265, 9.604], [8.366, 10.511, 7.741], [1.466, 6.585, 2.318], [1.373, 8.121, 10.135], [5.042, 7.231, 6.526], [9.813, 6.737, 1.178], [8.984, 4.255, 2.334], [8.986, 2.24, 8.08], [10.44, 4.252, 6.792], [8.401, 1.361, 10.777], [2.495, 2.348, 1.1], [5.185, 5.179, 3.977], [0.431, 8.426, 7.382], [3.615, 10.322, 1.309], [6.634, 6.211, 1.194], [2.499, 9.553, 4.437], [8.173, 10.325, 5.106], [8.481, 2.775, 5.373], [10.721, 0.201, 5.226], [3.527, 2.867, 6.886], [10.733, 2.882, 10.296], [6.076, 0.094, 3.047], [1.012, 2.632, 5.169], [5.924, 0.753, 0.104], [0.096, 0.288, 7.771], [7.774, 5.786, 4.173], [3.418, 0.382, 9.546], [2.979, 8.112, 8.049]], "Zr": [[4.583, 3.228, 4.9], [3.438, 8.509, 6.094], [4.797, 9.881, 10.43], [9.112, 4.7, 5.152], [9.457, 0.286, 9.281], [9.756, 9.435, 6.428]]}}, "run_times": ["melt and quench on the learned potential PET-MAD-S 1.6 (with VASP's single points, to correct its pressure), 6 runs (98 to 101 atoms): 1,844 to 7,217 s each on 16 vCPUs (AMD EPYC, Intel Xeon).", "r²SCAN+rVV10 relaxation in VASP, 6 runs (98 to 101 atoms): 580 to 5,537 s each on 16 vCPUs (AMD EPYC, Intel Xeon).", "r²SCAN response to a field in VASP, 3 runs (98 to 101 atoms): 1,491 to 2,687 s each on 16 vCPUs (AMD EPYC, Intel Xeon).", "r²SCAN+rVV10 force constants in VASP, 3 runs (98 to 101 atoms): 849 to 1,146 s each on 16 vCPUs (AMD EPYC, Intel Xeon).", "r²SCAN+rVV10 elastic constants in VASP, 5 runs (98 to 101 atoms): 1,099 to 2,097 s each on 16 vCPUs (AMD EPYC, Intel Xeon).", "HSE06 levels in VASP, 3 runs (98 to 101 atoms): 183 to 305 s each on 16 vCPUs (AMD EPYC, Intel Xeon).", "r²SCAN optical spectrum in VASP, 3 runs (98 to 101 atoms): 2,051 to 2,225 s each on 16 vCPUs (AMD EPYC)."]}